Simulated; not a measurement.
{"formula": "InOF", "space_group": "P4_12_12", "property": "band gap under pressure", "method": {"name": "r²SCAN, from cells of slightly less and more volume with the shape and atoms relaxed, at 0 K", "program": "dft", "known_error": "In our tests of r²SCAN on nine mostly stiff crystals without moments, the gap's dE/d ln V was on average 1.0 eV from the measured one and its dE/dP 7 meV per GPa, though a soft crystal's error per GPa can be many times that."}, "notes": ["The remaining notes are on the crystal's structure and ground state.", "The gap of an oxide of Zn, Cd, In or tetravalent Sn in r²SCAN is often half the real one."], "caution": "The crystal's structure or ground state is in some doubt; see the notes after the results.", "values": {"gap_slope_with_pressure_meV_per_GPa": 39.7, "gap_slope_with_log_volume_eV": -5.0, "least_direct_gap_slope_with_log_volume_eV": -5.0, "hydrostatic_bulk_modulus_GPa": 126}, "structure": {"cell": {"a": 4.989, "c": 6.591}, "sites": [["In", "4a", 0.0321, 0.0321, 0], ["O", "4a", 0.3275, 0.3275, 0], ["F", "4a", 0.7112, 0.7112, 0]], "relaxed_in": "r²SCAN", "starting_structure": "a calculated one from the Open Quantum Materials Database"}, "ground_state": {"method": "r²SCAN", "program": "dft", "energy_above_hull_meV_per_atom": 54, "band_gap_eV": 2.04, "magnetic_order": "none"}, "notes_on_the_results": {"notes": ["With 2% less and more volume (steps of 0.02 in ln V), and the shape and atoms relaxed, the pressure changes by +2.67 and −2.36 GPa, which is a bulk modulus of 126 GPa. Each 1% of volume changes a by 0.47% and c by 0.05%.", "The r²SCAN gap changes by +105 meV when squeezed and by −96 meV when stretched, so dE/d ln V is −5.00 eV and dE/dP is 39.7 meV per GPa.", "The gap stays direct, so the least direct gap has nearly the same slope.", "The remaining notes are on the crystal's structure and ground state.", "The crystal lies 54 meV per atom above another structure of this formula, one from the Materials Project in space group Fddd."]}, "run_times": {"this_property": ["r²SCAN relaxation in a fixed cell, 5 runs (12 atoms, 256 k-points): from 8 s (1 step) to 13 s (4 steps) on 16 vCPUs, summing to 51 s.", "r²SCAN single point with band energies, 3 runs (12 atoms, 64 k-points): from 17 s (bands at 33 k-points) to 17 s (bands at 29 k-points) on 4 vCPUs (Intel Xeon), summing to 51 s.", "Together these used 17 vCPU-minutes."]}}